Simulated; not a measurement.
{"formula": "AgGaSe2", "space_group": "I-42d", "property": "the gap's shift by zero-point motion and by warming, and its slope", "method": {"name": "the gap with temperature, starting from the crystal as relaxed in r²SCAN", "program": "VASP 6.6.1; our DFT code; the learned potential PET-OMAD; the learned potential PET-MAD", "settings": {"functional": "r2SCAN"}, "run_in": "r²SCAN", "by_quantity": ["band gap: r²SCAN's gap plus its shift to 300 K, by r²SCAN's harmonic phonons, and in part a learned potential's expansion of a structure that it relaxed and DFT didn't", "slope of the gap with temperature, zero-point shift of the gap: r²SCAN's harmonic phonons, and in part a learned potential's expansion of a structure that it relaxed and DFT didn't"], "in_general": "Second-order perturbation theory (Allen, Heine and Cardona, non-adiabatic) shifts the ground state's band edges by PBEsol's or r²SCAN's harmonic phonons, corrected for long polar waves. Thermal expansion comes from a learned potential, which relaxes the crystal itself, and its effect from the ground state's method. Anharmonicity, spin–orbit coupling and excitons are omitted. PBE's zero-point shifts mostly lie within 25% of measured ones (Miglio and others, 2020), and slopes are usually too gentle. A run that names no functional takes r²SCAN where the tool allows that for the crystal, and otherwise PBEsol. In our tests on 15 crystals, r²SCAN's zero-point shifts were 40% over measured ones at the median. PBEsol's shifts are ABINIT's or Quantum ESPRESSO 7.5's, with our own pseudopotentials. r²SCAN's are VASP's, from displaced supercells. Our scripts join the sums and work out α, the expansion, supercells' force constants and, outside ABINIT, the longest waves."}, "caution": "Some of these results are doubtful; see the notes after them.", "structure": {"cell": {"a": 6.016, "c": 10.995}, "sites": [["Ag", "4a", 0, 0, 0], ["Ga", "4b", 0, 0, 0.5], ["Se", "8d", 0.2823, 0.25, 0.125]], "relaxed_in": "r²SCAN", "starting_structure": "a measured one from the Crystallography Open Database"}, "values": {"zero-point_shift_of_the_gap_with_r²SCAN's_phonons_in_meV": -49, "shift_of_the_gap_at_300_K_from_the_static_crystal's_with_r²SCAN's_phonons_in_meV": -49, "change_of_the_gap_with_temperature_near_300_K_with_r²SCAN's_phonons_in_meV/K": -0.08, "change_of_the_gap_with_temperature_near_300_K_at_a_fixed_lattice_with_r²SCAN's_phonons_in_meV/K": -0.009, "zero-point_shift_of_the_gap_at_a_fixed_lattice_with_r²SCAN's_phonons_in_meV": -35, "shift_of_the_gap_at_300_K_at_a_fixed_lattice_with_r²SCAN's_phonons_in_meV": -23, "band_gap_at_300_K_with_r²SCAN's_phonons_in_eV": 0.79, "Fröhlich_coupling_α_of_the_more_strongly_coupled_carrier_with_r²SCAN's_phonons": 0.5}, "notes_on_the_results": {"notes": ["The gap with temperature, by the non-adiabatic theory of Allen, Heine and Cardona in VASP, with r²SCAN's electrons and harmonic phonons in the ground state's own cell. Between the ground state's band edges this calculation has a gap of 0.80 eV.", "At a fixed lattice, zero-point motion moves the valence edge (at Γ) by +18 meV and the conduction edge (at Γ) by −17, and so the gap by −35. At 300 K these are −6, −29 and −23 meV.", "For comparison, the long-range field of polar phonons alone would bind a hole by 14 meV (α = 0.54, with ⟨√m⟩² = 0.43 electron masses), and an electron by 6 meV (α = 0.26, with ⟨√m⟩² = 0.097 electron masses). That is Fröhlich's αħω, with ε∞ = 7.8, ε₀ = 10.6 and a mean polar phonon of 25 meV. The Born charges and ε∞ are by perturbation theory in our DFT code, with r²SCAN.", "The phonons' mean energy is 17 meV. The atoms' root mean square displacements along one axis at 0 and 300 K are, in pm: Ga 4.5 and 11.4; Se 4.5 and 12.4; Ag 5.6 and 18.4.", "The thermal expansion is by the quasi-harmonic approximation to first order, in the learned potential PET-OMAD, on a structure that the potential relaxed and DFT didn't. Put on the ground state's own cell, it changes the volume by +0.45% at 0 K and +0.87% at 300 K, by which temperature it has changed a by +0.32% and c by +0.24%. In r²SCAN that moves the gap by −13 and −25 meV, with a slope of −0.070 meV/K near 300 K. A second learned potential, PET-MAD, gives its own expansion, likewise of a structure that it relaxed, by which the gap in r²SCAN moves by −9 and −10 meV, with a slope of −0.023 meV/K. Such potentials' expansions are typically 10 to 20% off measurement, and they often err on which axis expands more.", "In all, the gap lies −49 meV from the static crystal's at 0 K, and −49 meV at 300 K. Near 300 K it changes by −0.080 meV/K: −0.009 by vibrations and −0.070 by expansion. With r²SCAN's static gap of 0.84 eV, that leaves 0.79 eV at 300 K.", "The phonons were calculated in one supercell, of 64 atoms and with one wave vector for its electrons, and interpolated to a mesh of 16×16×16, with a correction for longer polar waves. Halving that mesh moves the shifts at 0 and 300 K by 10 and 1 meV, and the slope by 0.04 meV/K. The interpolation has the atoms' dipoles but not their quadrupoles, which overstates the piezoelectric coupling to sound, and can steepen the gap's fall by a few hundredths of a meV/K. Ag moves so far that anharmonicity, which is left out, probably matters at 300 K."], "on_the_method": {"caveats": ["The interpolation has the atoms' dipoles but not their quadrupoles, which overstates the piezoelectric coupling to sound, and can steepen the gap's fall by a few hundredths of a meV/K. Ag moves so far that anharmonicity, which is left out, probably matters at 300 K.", "A second learned potential, PET-MAD, gives its own expansion, likewise of a structure that it relaxed, by which the gap in r²SCAN moves by −9 and −10 meV, with a slope of −0.023 meV/K. Such potentials' expansions are typically 10 to 20% off measurement, and they often err on which axis expands more."]}}, "run_times": {"this_calculation": ["Our DFT code, r²SCAN single point, 8 runs (8 atoms): from 16 s to 24 s (both of those: 200 k-points) on 4 vCPUs, summing to 2.8 min.", "Our DFT code, r²SCAN DFPT permittivity and Born charges with their ground state (8 atoms, 5×5×5 k-mesh, 10×10×10 k-mesh for the field's response in a reduced basis): 9.0 min on 16 vCPUs (Intel Xeon).", "The learned potential PET-OMAD, relaxation, and quasi-harmonic phonons in supercells (8-atom unit cell): 76 s on 4 vCPUs (AMD EPYC).", "Our DFT code, r²SCAN single point with band energies, 7 runs (8 atoms, 5×5×5 k-mesh, bands at 37 k-points): 25 to 35 s each on 4 vCPUs, summing to 3.6 min.", "The learned potential PET-MAD, relaxation, and quasi-harmonic phonons in supercells (8-atom unit cell): 1.9 min on 4 vCPUs (AMD EPYC)."]}}